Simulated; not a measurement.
{"formula": "YTi0.625V0.375O3", "space_group": "Pnma", "property": "random alloy", "of": {"alloy": "YTi1-xVxO3", "x": 0.375}, "method": {"name": "r²SCAN+U (U = 1.4 eV on Ti and 1 eV on V) on a special quasirandom cell of 80 atoms, at 0 K and without the entropy of mixing; the gap is HSE06's without spin–orbit coupling, from that cell's highest filled level to its lowest empty one", "program": "The DFT code, and icet 4.0 for the arrangement", "known_error": "In our tests on seven magnetic oxides of Ti or V, HSE06's gap was 0.9 to 2.2 eV wider than the measured one."}, "notes": ["The gap is that of one small arrangement, whose outermost levels may lie on a few atoms, so it can differ in a larger cell.", "HSE06 can hold up the moments of an open d shell, and open a false gap in a compound that is really a metal, or make a real gap far too wide.", "r²SCAN+U can choose the wrong magnetic order for an end member, or give one to a crystal that really has none.", "The distances are means over each shared site's 6 nearest atoms.", "The formation energy is relative to hcp Y (ferromagnetic in r²SCAN, unlike the real metal; the moments lower that metal by about 40 meV per Y atom), Ti's fitted energy, V's fitted energy and O₂'s fitted energy."], "caution": "Some of these results are doubtful; see the notes after them.", "structure": {"cell": {"a": 5.661, "b": 7.662, "c": 5.313}, "sites": [["Y", "4c", 0.0704, 0.25, 0.4803], [{"Ti": 0.625, "V": 0.375}, "4a", 0, 0, 0], ["O", "4c", 0.4551, 0.25, 0.6183], ["O", "8d", 0.1949, 0.5595, 0.6894]], "relaxed_in": "r²SCAN+U", "starting_structure": "one between the relaxed YTiO3 and YVO3, both begun in the structure of YTiO3, which is a measured one from the Crystallography Open Database"}, "values": {"band_gap_eV": 0.95, "mixing_energy_meV_per_atom": -5.1, "interaction_parameter_eV_per_shared_site": -0.109, "formation_energy_eV_per_atom": -3.485, "net_spin_moment_μB_per_atom": 0.27, "mean_sizes_of_spin_moments_in_atomic_spheres_μB": {"Ti": 0.35, "V": 2.04}, "density_g_per_cm3": 5.36, "volume_Å3_per_atom": 11.52, "volume_above_vegards_law_percent": 0.3, "mean_nearest_neighbour_distances_Å": {"Ti–O": 2.01, "V–O": 2.09}}, "ground_state": {"method": "r²SCAN+U", "program": "dft", "energy_above_hull_meV_per_atom": 17}, "notes_on_the_results": {"notes": ["Among measured and predicted phases the hull is of Y2TiVO6 (P2_1/c), Y2TiO5 (Pnma), Y3Ti4O12 (Pnma) and V, and lies 22 meV per atom below the end members in this structure, from which the mixing energy is taken.", "The cell's spins were started in the ferromagnetic order that was found for YVO3, but any on Ti as they lie in YTiO3, with its ions' orbitals filled as in the end members. No other start was tried, so a lower state may exist, and a real alloy's spins may be disordered. The mixing energy is taken from each end member's own lowest state, which for YTiO3 is ferromagnetic.", "A U can give moments to a compound with one d electron that really has none, as it does the metal SrVO₃, and VO₂, whose ions really pair. An end member here has similarly small moments, so the alloy's values may share that doubt.", "The structure is the supercell's average, in YTiO3's symmetry, and the atoms lie up to 0.14 Å from its sites. A learned potential took the relaxation's first steps, and DFT finished it.", "The lowest calculated mixture of competing phases rests on the fitted energy of V, with which that metal's compounds are usually off by 0.1 eV for each of its atoms, and seldom by over 0.3. Alloys and other metal-rich compounds of V are left out in r²SCAN+U, and one of them might lower the mixture."]}, "run_times": {"this_property": ["r²SCAN+U single point, 13 runs (spin-polarised): from 8 s (20 atoms, 36 k-points) to 36 s (20 atoms, 180 k-points) on 16 vCPUs, summing to 4.3 min.", "r²SCAN+U single point, 18 runs: from 7 s (20 atoms, 24 k-points, spin-polarised, light settings) to 7.1 min (40 atoms, 100 k-points, spin-polarised) on 4 vCPUs, summing to 15 min.", "r²SCAN+U search for the lowest filling of the orbitals, 4 runs (20 atoms, 18 k-points, spin-polarised, light settings): 13 s to 11 min each on 4 vCPUs, summing to 13 min.", "r²SCAN+U relaxation (20 atoms, 90 k-points, spin-polarised, 8 steps): 5 s on one H100 GPU.", "r²SCAN+U single point with band energies, 2 runs (20 atoms, 200 k-points, spin-polarised): 33 s (bands at 15 k-points) and 73 s (bands at 72 k-points) on 4 vCPUs.", "r²SCAN+U single point with band energies (20 atoms, 200 k-points, bands at 10 k-points, spin-polarised): 16 s on 16 vCPUs (Intel Xeon).", "The learned potential PET-OMat, first guess at the structure, which DFT may not use (20 atoms): 10 s on 4 vCPUs (AMD EPYC).", "r²SCAN+U single point, 10 runs (20 atoms): from 12 s (90 k-points, light settings) to 48 s (36 k-points, spin-polarised) on 4 vCPUs (AMD EPYC), summing to 5.9 min.", "r²SCAN+U single point, 24 runs (spin-polarised): from 15 s (20 atoms, 90 k-points, light settings) to 13 min (80 atoms, 48 k-points) on 16 vCPUs (AMD EPYC), summing to 32 min.", "r²SCAN+U relaxation, 4 runs (spin-polarised): from 29 s (20 atoms, 90 k-points, 4 steps) to 11 min (80 atoms, 3×3×3 k-mesh, 6 steps) on 16 vCPUs (AMD EPYC), summing to 13 min.", "r²SCAN+U single point with band energies, 4 runs (spin-polarised): from 15 s (20 atoms, 200 k-points, bands at 24 k-points) to 21 min (80 atoms, 48 k-points, bands at 119 k-points) on 16 vCPUs (AMD EPYC), summing to 37 min.", "The learned potential PET-OMat, relaxations of the shaken end members, with the choice of their supercell (80 atoms): 42 s on 4 vCPUs (AMD EPYC).", "icet and the learned potential PET-OMat, search for a special quasirandom structure, and its relaxation to start DFT from (80 atoms): 63 s on 4 vCPUs (AMD EPYC).", "r²SCAN+U relaxation, unconverged, 3 runs (80 atoms, 3×3×3 k-mesh, spin-polarised, 6 steps): 11 to 14 min each on 16 vCPUs (AMD EPYC), summing to 38 min.", "HSE06 single point with band energies, 2 runs (80 atoms, 8 k-points, bands at 1 k-point, spin-polarised): 3.8 to 4.3 min each on 32 vCPUs (AMD EPYC).", "PBEsol+U single point, 2 runs (80 atoms, 4 k-points, spin-polarised): 24 to 41 s each on 16 vCPUs (AMD EPYC).", "PBEsol+U search for the lowest filling of the orbitals (80 atoms, 4 k-points, spin-polarised, light settings): 6.5 min on 16 vCPUs (AMD EPYC).", "Together these used 42 vCPU-hours and 5 s of an H100.", "Its runs, timed or not, include those on its pure end members."]}}